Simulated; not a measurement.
{"formula": "SrAl2Se4", "space_group": "Cccm", "property": "phonon spectrum", "method": {"name": "harmonic phonons by finite displacements in r²SCAN+rVV10", "program": "The DFT code for the forces and phonopy 4.13 for the interpolation, with our own scripts for the force constants and sums", "known_error": "In our tests of r²SCAN on insulators without moments, the highest optical frequency at Γ, without any longitudinal shift, was typically 1.3% from the measured one (91 crystals) and the entropy at 298 K 1.2% (62), with nine in ten within about 6 and 4%, but one soft polar mode was 30% too low."}, "notes": ["The force constants are from frozen waves at 6 distinct wavevectors, on a superlattice that is at least 12 Å across.", "The LO–TO splitting is from Born charges and ε∞ found by perturbation theory with r²SCAN.", "The sums over the modes are given whether or not the crystal survives to each temperature, and leave out anharmonicity and thermal expansion.", "An instability between the calculated wavevectors could be missed, as could a weak one to a uniform strain.", "The Debye temperature is that of a Debye spectrum with the same mean frequency, and can lie far from the usual one, which rests on the sound waves.", "The dispersion's lines are in the reciprocal axes of the conventional cell, and run from Γ up to the wave that doubles the primitive cell. A point with * is interpolated, which is least sure for the lowest branches, and can make a real mode imaginary. At ζ = 0 the longitudinal modes have their shift for that direction.", "Wavevectors q are in the reciprocal axes of the conventional cell. After ≡ comes the shortest equivalent one.", "The remaining notes are on the crystal's structure and ground state.", "The gap in r²SCAN+rVV10 is typically 20 to 30% too narrow, by our tests."], "values": {"has_imaginary_modes": false, "highest_frequency_cm-1": 448, "optical_frequencies_at_gamma_cm-1": [50, 52, 62, 63, 77, 82, 84, 94, 102, 104, 108, 114, 117, 120, 124, 125, 132, 133, 134, 138, 142, 176, 178, 181, 188, 216, 217, 297, 298, 299, 301, 326, 326, 366, 374, 376, 397, 428, 439], "frequencies_at_zone_boundary_cm-1": {"q = (0, 0, 1/2)": [29, 29, 34, 34, 55, 55, 64, 64, 82, 82, 100, 100, 108, 108, 112, 112, 123, 123, 129, 129, 135, 135, 150, 150, 177, 177, 185, 185, 216, 216, 298, 298, 300, 300, 326, 326, 375, 375, 396, 396, 433, 433], "q = (1/2, 1/2, 0)": [46, 52, 55, 65, 79, 81, 82, 84, 86, 92, 96, 100, 101, 104, 106, 107, 114, 118, 119, 124, 126, 137, 144, 147, 148, 148, 206, 207, 209, 210, 299, 305, 305, 306, 358, 370, 381, 381, 398, 402, 414, 427], "q = (1/2, 1/2, 1/2)": [48, 59, 62, 63, 73, 76, 79, 87, 87, 92, 96, 97, 101, 106, 107, 109, 115, 115, 119, 124, 129, 136, 143, 147, 147, 150, 207, 208, 208, 208, 299, 305, 305, 306, 358, 370, 380, 380, 401, 407, 411, 422], "q = (1, 0, 0) ≡ (0, 1, 0)": [54, 58, 62, 71, 71, 72, 73, 74, 77, 82, 84, 106, 106, 108, 112, 114, 116, 124, 124, 126, 129, 134, 135, 136, 175, 175, 189, 194, 214, 216, 298, 298, 300, 301, 332, 332, 369, 399, 400, 401, 438, 448], "q = (1, 0, 1/2) ≡ (0, 1, 1/2)": [62, 62, 66, 66, 66, 66, 73, 73, 81, 81, 97, 97, 105, 105, 113, 113, 119, 119, 124, 124, 131, 131, 137, 137, 176, 176, 191, 191, 215, 215, 298, 298, 301, 301, 332, 332, 387, 387, 400, 400, 443, 443]}, "dispersion_cm-1": {"(ζ, 0, 0)": {"ζ = 0": [0, 0, 0, 50, 52, 63, 63, 82, 84, 84, 94, 102, 105, 108, 114, 117, 120, 124, 125, 132, 134, 135, 138, 142, 176, 178, 181, 188, 216, 217, 297, 298, 299, 301, 326, 354, 366, 374, 397, 414, 428, 439], "ζ = 1/2*": [50, 56, 61, 62, 66, 80, 84, 85, 90, 92, 96, 98, 98, 103, 108, 111, 111, 115, 118, 127, 128, 134, 145, 145, 148, 149, 206, 207, 208, 212, 300, 304, 305, 305, 363, 364, 379, 383, 398, 400, 416, 429], "ζ = 1": [54, 58, 62, 71, 71, 72, 73, 74, 77, 82, 84, 106, 106, 108, 112, 114, 116, 124, 124, 126, 129, 134, 135, 136, 175, 175, 189, 194, 214, 216, 298, 298, 300, 301, 332, 332, 369, 399, 400, 401, 438, 448]}, "(0, ζ, 0)": {"ζ = 0": [0, 0, 0, 50, 52, 63, 63, 77, 82, 84, 94, 105, 108, 111, 114, 117, 120, 124, 125, 132, 133, 138, 142, 148, 176, 178, 181, 190, 216, 217, 297, 298, 299, 301, 326, 332, 366, 376, 397, 399, 428, 439], "ζ = 1/2*": [30, 37, 55, 57, 63, 66, 70, 77, 81, 84, 87, 102, 111, 111, 114, 115, 118, 119, 123, 124, 134, 139, 141, 142, 175, 177, 185, 192, 216, 216, 297, 298, 300, 301, 330, 332, 368, 389, 397, 400, 433, 443], "ζ = 1": [54, 58, 62, 71, 71, 72, 73, 74, 77, 82, 84, 106, 106, 108, 112, 114, 116, 124, 124, 126, 129, 134, 135, 136, 175, 175, 189, 194, 214, 216, 298, 298, 300, 301, 332, 332, 369, 399, 400, 401, 438, 448]}, "(0, 0, ζ)": {"ζ = 0": [0, 0, 0, 50, 52, 63, 63, 77, 82, 84, 94, 102, 108, 111, 114, 117, 120, 124, 125, 132, 133, 134, 138, 160, 176, 178, 181, 188, 216, 217, 297, 298, 299, 301, 326, 326, 374, 376, 396, 397, 428, 439], "ζ = 1/4*": [15, 18, 29, 43, 46, 62, 67, 75, 77, 85, 96, 101, 107, 111, 112, 115, 123, 123, 124, 132, 135, 136, 140, 157, 176, 178, 182, 187, 216, 217, 297, 298, 300, 301, 326, 326, 374, 375, 396, 396, 430, 437], "ζ = 1/2": [29, 29, 34, 34, 55, 55, 64, 64, 82, 82, 100, 100, 108, 108, 112, 112, 123, 123, 129, 129, 135, 135, 150, 150, 177, 177, 185, 185, 216, 216, 298, 298, 300, 300, 326, 326, 375, 375, 396, 396, 433, 433]}}, "density_of_states": {"bin_width_cm-1": 25, "percent_of_modes": [0, 3, 11, 15, 17, 12, 4, 3, 7, 0, 0, 3, 6, 2, 3, 7, 3, 3]}, "mean_frequency_cm-1": 186, "mean_frequency_by_element_cm-1": {"Sr": 97, "Al": 316, "Se": 143}, "debye_temperature_of_the_mean_frequency_K": 356, "widest_gap_cm-1": 80, "branch_groups": [{"branches": 30, "range_cm-1": [0, 217], "kinetic_energy_percent": {"Se": 73, "Sr": 20}}, {"branches": 4, "range_cm-1": [297, 306], "kinetic_energy_percent": {"Al": 81, "Se": 19}}, {"branches": 8, "range_cm-1": [326, 448], "kinetic_energy_percent": {"Al": 84, "Se": 16}}], "zero_point_energy_meV_per_atom": 34.5, "vibrational_free_energy_meV_per_atom": {"50 K": 34, "100 K": 29, "200 K": 9, "298 K": -21, "600 K": -157, "1000 K": -395}, "vibrational_entropy_J_per_K_mol_atoms": {"50 K": 4.5, "100 K": 12.7, "200 K": 25.3, "298 K": 34.1, "600 K": 50.7, "1000 K": 63.3}, "isochoric_heat_capacity_J_per_K_mol_atoms": {"50 K": 8.3, "100 K": 15.2, "200 K": 20.9, "298 K": 22.9, "600 K": 24.4, "1000 K": 24.7}, "isochoric_specific_heat_at_298_K_J_per_g_K": 0.35, "mean_on_site_force_constant_N_per_m": {"Sr": 55, "Al": 178, "Se": 125}, "rms_displacement_along_one_axis_at_298_K_Å": {"Sr": 0.118, "Al": 0.102, "Se": 0.104}, "rms_displacement_along_one_axis_at_0_K_Å": {"Sr": 0.048, "Al": 0.052, "Se": 0.045}, "rms_displacement_by_axis_at_298_K_Å": {"Sr": {"a": 0.135, "b": 0.11, "c": 0.108}, "Al": {"a": 0.084, "b": 0.109, "c": 0.11}, "Se": {"a": 0.097, "b": 0.109, "c": 0.107}}}, "structure": {"cell": {"a": 6.204, "b": 10.927, "c": 10.959}, "sites": [["Sr", "4a", 0, 0, 0.25], ["Al", "8l", 0.001, 0.2591, 0], ["Se", "8k", 0.25, 0.25, 0.1672], ["Se", "8l", 0.2365, 0.9167, 0]], "relaxed_in": "r²SCAN+rVV10", "starting_structure": "a calculated one from the Materials Project"}, "ground_state": {"method": "r²SCAN+rVV10", "program": "dft", "energy_above_hull_meV_per_atom": 0, "magnetic_order": "none"}, "notes_on_the_results": {"notes": ["The optical frequencies at Γ are without the shift of the longitudinal modes, which takes none above the highest.", "The zone's boundary is listed only where a wave doubles the cell. The softest mode there has 72% of its kinetic energy on Se, 17% on Sr and 11% on Al, and moves the atoms mostly along b."]}, "run_times": {"this_property": ["r²SCAN+rVV10 single point, 15 runs (14 atoms, 32 k-points): 17 to 33 s each on 4 vCPUs (AMD EPYC), summing to 6.4 min.", "r²SCAN+rVV10 single point, 43 runs (28 atoms, 16 k-points): 15 to 32 s each on 16 vCPUs (AMD EPYC), summing to 14 min.", "r²SCAN DFPT permittivity and Born charges with their ground state (14 atoms, 32 k-points, further k-points of its own for the field's response): 18 s on 16 vCPUs (AMD EPYC).", "phonopy, phonon spectrum and thermal properties from given force constants (14 atoms): 7 s on 4 vCPUs (Intel Xeon).", "phonopy, phonon density of states from given force constants (14 atoms): 3 s on 4 vCPUs (Intel Xeon).", "phonopy, phonon dispersion from given force constants (14 atoms): 1 s on 4 vCPUs (Intel Xeon).", "Together these used 4.2 vCPU-hours."]}}